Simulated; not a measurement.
{"formula": "Ba6Cu11F34", "space_group": "P-1", "property": "relaxed structure and formation energy", "method": {"name": "r²SCAN", "program": "dft", "known_error": "On oxides and halides in our tests, it missed measured formation enthalpies by 0.07 eV per atom and volumes by 1% on average. Its competing phases and elements may have used any of our builds. Put on one zero, their energies agreed within 0.13 meV per atom in nine of ten, but about one magnetic run in fifty ended in another state."}, "notes": ["The hull is built from a list of measured and predicted phases of these elements, in the same method. Most of those were relaxed by a learned potential and then loosely by DFT, which in a few left the potential's cell as it was.", "In our tests the cohesive energies of 22 transition metals missed by 0.4 eV per atom on average, and a compound carries its elements' errors in proportion.", "A label such as Ba1 counts that element's sites, in the structure's order.", "The formation energy is relative to bcc Ba, fcc Cu and F₂ molecules.", "Our list of phases has no other structure of this formula, so none was compared.", "Its gap is called direct or indirect in the zone of the magnetic cell, which is twice as large as the crystal's primitive cell and folds its bands.", "r²SCAN can choose the wrong magnetic order, or give one to a crystal that really has none."], "caution": "Some of these results are doubtful; see the notes after them.", "values": {"formation_energy_eV_per_atom": -2.69, "energy_above_hull_meV_per_atom": 0, "cohesive_energy_eV_per_atom": 4.36, "band_gap_eV": 1.33, "gap_is_direct": true, "least_direct_gap_eV": 1.33, "density_g_per_cm3": 5.21, "volume_Å3_per_atom": 13.55, "magnetic_order": "antiferromagnetic", "kind_of_order_is_decided_in_this_method": true, "net_moment_μB_per_formula_unit": 0.0, "dimensions_of_bonding": 3, "is_polar": false, "nearest_neighbours_Å": {"Cu–F": 1.86, "Ba–F": 2.64}, "neighbours": {"Ba1 and Ba3": "11 F at 2.65 to 3.09 Å [more F from 3.51 Å]", "Ba2": "10 F at 2.64 to 3.05 Å [1 more F at 3.32 Å]", "Cu1": "6 F (2 at 1.90, 2 at 1.92 and 2 at 2.37 Å) [CuF₆ octahedron, uneven bonds, angles 85 to 95°]", "Cu2, Cu3 and Cu5": "6 F (4 at 1.88 to 1.95 and 2 at 2.22 to 2.34 Å) [CuF₆ octahedron, uneven bonds, angles 78 to 109°]", "Cu4": "6 F at 1.86 to 2.36 Å [CuF₆ octahedron, uneven bonds, angles 82 to 102°]", "Cu6": "6 F (4 at 1.87 to 1.91 and 2 at 2.38 to 2.60 Å) [CuF₆ octahedron, uneven bonds, angles 85 to 96°]", "F1": "3 Cu (1 at 1.91, 1 at 1.93 and 1 at 2.37 Å, the nearest two 138° apart)", "F2, F4 and F12": "2 Cu at 1.92 to 1.99 Å (134 to 154° apart) and 2 Ba at 2.80 to 3.09 Å", "F3 and F8": "2 Cu (1 at 1.88 to 1.90 and 1 at 2.22 to 2.23 Å) (154 to 159° apart) and 2 Ba at 2.79 to 3.02 Å", "F5 and F7": "2 Cu (1 at 1.89 to 1.92 and 1 at 2.21 to 2.22 Å) (122° apart) and 2 Ba at 2.73 to 2.94 Å", "F6": "3 Cu (1 at 1.94, 1 at 2.32 and 1 at 2.60 Å) and 2 Ba at 2.84 and 3.05 Å", "F9, F16 and F17": "2 Cu (1 at 1.90 to 1.91 and 1 at 2.34 to 2.38 Å) (93 to 95° apart) and 2 Ba at 2.68 to 2.87 Å", "F10": "2 Cu at 1.87 and 2.27 Å (93° apart) and 1 Ba at 2.79 Å", "F11": "2 Cu at 1.91 and 1.92 Å (105° apart) and 1 Ba at 2.76 Å", "F13 and F14": "1 Cu at 1.89 to 1.91 Å and 3 Ba at 2.64 to 2.87 Å", "F15": "1 Cu at 1.86 Å and 2 Ba at 2.65 and 2.71 Å"}, "shortest_distances_of_other_pairs_Å": {"Cu–Cu": 3.01, "Ba–Cu": 3.57}, "lowest_mixture_of_other_formulas": [{"formula": "Ba2Cu5F14", "space_group": "C2/c", "share_of_atoms": 0.686, "formation_energy_eV_per_atom": -2.527, "structure_is_from": "the Materials Project"}, {"formula": "BaCuF4", "space_group": "Cmc2_1", "share_of_atoms": 0.314, "formation_energy_eV_per_atom": -3.038, "structure_is_from": "the Materials Project"}], "energy_above_that_mixture_meV_per_atom": -2}, "measured": ["Measured at an unlisted temperature: a = 7.490 Å, b = 10.031 Å, c = 10.271 Å, α = 82.98°, β = 73.88° and γ = 70.42° (Renaudin et al., Journal of Solid State Chemistry, 1986; COD 1000214). The relaxed volume is 1.1% smaller. In the measured cell, the relaxed fractional coordinates put every atom within 0.09 Å of its measured place.", "Measured: volume 13.69 Å³/atom (diffraction)."], "structure": {"cell": {"a": 7.446, "b": 9.98, "c": 10.258, "alpha": 83.59, "beta": 73.96, "gamma": 70.59}, "sites": [["Ba", "2i", 0.2108, 0.637, 0.8519], ["Ba", "2i", 0.3263, 0.3454, 0.5271], ["Ba", "2i", 0.3612, 0.0922, 0.2167], ["Cu", "1a", 0, 0, 0], ["Cu", "2i", 0.1006, 0.7453, 0.524], ["Cu", "2i", 0.1859, 0.4842, 0.2061], ["Cu", "2i", 0.1873, 0.0099, 0.6835], ["Cu", "2i", 0.2621, 0.2568, 0.8806], ["Cu", "2i", 0.3013, 0.7441, 0.226], ["F", "2i", 0.0563, 0.8747, 0.2033], ["F", "2i", 0.0616, 0.8738, 0.6668], ["F", "2i", 0.0663, 0.3486, 0.2953], ["F", "2i", 0.0739, 0.3935, 0.7971], ["F", "2i", 0.1054, 0.1371, 0.041], ["F", "2i", 0.1174, 0.5986, 0.4078], ["F", "2i", 0.15, 0.1495, 0.5031], ["F", "2i", 0.1912, 0.392, 0.017], ["F", "2i", 0.2461, 0.8946, 0.888], ["F", "2i", 0.2864, 0.8561, 0.3651], ["F", "2i", 0.3029, 0.6183, 0.0979], ["F", "2i", 0.3188, 0.1347, 0.7312], ["F", "2i", 0.3263, 0.6181, 0.5754], ["F", "2i", 0.4228, 0.3568, 0.2383], ["F", "2i", 0.4373, 0.887, 0.6068], ["F", "2i", 0.4596, 0.3839, 0.7431], ["F", "2i", 0.4937, 0.1415, 0.9327]], "relaxed_in": "r²SCAN", "before_relaxation": {"source": "a measured one from the Crystallography Open Database", "space_group": "P-1", "cell": {"a": 7.49, "b": 10.031, "c": 10.271, "alpha": 82.98, "beta": 73.88, "gamma": 70.42}, "sites": [["Ba", "2i", 0.2126, 0.6368, 0.8501], ["Ba", "2i", 0.3296, 0.3444, 0.5271], ["Ba", "2i", 0.3609, 0.093, 0.2181], ["Cu", "1a", 0, 0, 0], ["Cu", "2i", 0.1022, 0.7468, 0.5225], ["Cu", "2i", 0.184, 0.4838, 0.2064], ["Cu", "2i", 0.188, 0.0095, 0.6824], ["Cu", "2i", 0.2626, 0.2561, 0.8821], ["Cu", "2i", 0.3011, 0.7453, 0.2201], ["F", "2i", 0.0547, 0.8774, 0.2003], ["F", "2i", 0.0591, 0.8723, 0.6673], ["F", "2i", 0.0678, 0.3487, 0.3013], ["F", "2i", 0.0763, 0.3959, 0.7953], ["F", "2i", 0.1052, 0.1394, 0.0363], ["F", "2i", 0.1243, 0.6011, 0.4009], ["F", "2i", 0.1485, 0.1481, 0.5078], ["F", "2i", 0.1889, 0.3891, 0.0208], ["F", "2i", 0.2426, 0.8972, 0.8827], ["F", "2i", 0.2824, 0.8511, 0.3655], ["F", "2i", 0.2975, 0.6193, 0.0965], ["F", "2i", 0.3214, 0.1357, 0.7312], ["F", "2i", 0.3268, 0.6168, 0.5764], ["F", "2i", 0.4242, 0.3565, 0.2373], ["F", "2i", 0.4391, 0.8858, 0.607], ["F", "2i", 0.4562, 0.3812, 0.7511], ["F", "2i", 0.4987, 0.141, 0.9304]]}}, "notes_on_the_results": {"notes": ["DFT reaches this structure both by itself and after a learned potential has taken the relaxation's first steps. No distortion of lower symmetry was looked for, except any that an order of spins or orbitals brings, so the crystal may be unstable against one.", "Through its 11 F, Ba1 shares faces with 2 Ba and 3 Cu, edges with 3 Ba and 4 Cu, and corners with 3 Cu. Through its 10 F, Ba2 shares faces with 2 Ba and 1 Cu, edges with 3 Ba and 5 Cu, and corners with 1 Ba and 5 Cu. Through its 11 F, Ba3 shares faces with 2 Ba and 2 Cu, edges with 2 Ba and 4 Cu, and corners with 1 Ba and 6 Cu. Through its 6 F, each Cu shares faces with 0 to 2 Ba, edges with 1 to 4 Ba and 1 to 3 Cu, and corners with 0 to 6 Ba and 2 to 4 Cu (Cu–F–Cu 122 to 159°).", "The relaxed crystal is itself among the listed phases, one from the Materials Project, and the Materials Project or the COD lists a sample in its space group.", "Without a U, the gap in r²SCAN of a compound with moments on an open d shell can be several times too narrow."]}, "run_times": {"relaxation_and_ground_state": ["The learned potential PET-MAD, first guess at the structure, which DFT may not use (51 atoms): 29 s on 4 vCPUs (AMD EPYC).", "r²SCAN single point, 66 runs: from 21 s (51 atoms, 18 k-points, spin-polarised, light settings) to 2.0 min (102 atoms, 30 k-points, spin-polarised) on 16 vCPUs (AMD EPYC), summing to 45 min.", "r²SCAN relaxation, 5 runs (spin-polarised): from 66 s (51 atoms, 18 k-points, 5 steps) to 3.1 min (51 atoms, 36 k-points, 6 steps) on 16 vCPUs (AMD EPYC), summing to 9.8 min.", "r²SCAN single point with band energies, 2 runs (102 atoms, 30 k-points, spin-polarised): 4.0 min (bands at 15 k-points) and 5.4 min (bands at 41 k-points) on 16 vCPUs (AMD EPYC).", "Together these used 17 vCPU-hours."]}}